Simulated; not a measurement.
{"formula": "LiPdAlF6", "space_group": "P-31c", "property": "orbital make-up of the electronic states", "method": {"name": "r²SCAN, with Löwdin's projections of the states", "program": "our DFT code", "known_error": "In our tests on 61 crystals, our DFT code and VASP agreed within 0.05 eV on a centre and 1 point on a share nine times in ten, but another choice of orbitals often changes a share by 10 to 60% of itself, and typically moves a centre by 0.1 eV, or by 0.3 for an early metal's d and 0.7 for a metal's p."}, "notes": ["Our DFT code projects the states on free atoms' orbitals, made orthogonal by Löwdin's method, and our own script averages over energy, so counts and shares are approximate.", "A shell's centre is the mean energy of the middle 80% of its filled states, over all its element's atoms, and its marks are the means around their 10% and 90% points. Its count includes its share of the bonds, so a formally empty shell has one too.", "What a shell has below the lowest energy that is counted, as in the 2s bands of N, O and F, is left out, so its count can be short.", "Energies are from the valence-band top, and states are counted down to −12 eV. A shell may have gaps between its marks, so its centre is a mean and needn't be a level. Weight in a distant band can pull a mark far out, and the centre too.", "The shares of the highest filled and the lowest empty state are means over any states that are degenerate with them. Those within 0.3 eV can differ, since a flatter band nearby can outweigh that state.", "The rest of the states lies in shells that aren't named, such as most elements' outer s, or in no orbital, as between the atoms. Most metals' empty p shells aren't projected on, so their neighbours' counts and shares take in part of that weight.", "The remaining notes are on the crystal's structure and ground state.", "r²SCAN can choose the wrong magnetic order, or give one to a crystal that really has none."], "caution": "The crystal's structure or ground state is in some doubt; see the notes after the results.", "structure": {"cell": {"a": 4.974, "c": 9.133}, "sites": [["Li", "2c", "1/3", "2/3", 0.25], ["Pd", "2b", 0, 0, 0], ["Al", "2d", "2/3", "1/3", 0.25], ["F", "12i", 0.0265, 0.372, 0.639]], "relaxed_in": "r²SCAN", "starting_structure": "a calculated one from the Materials Project"}, "values": {"filled_shells": {"Pd 4d": {"electrons_per_atom": 8.3, "centre_eV": -1.1, "lower_mark_eV": -4.5, "upper_mark_eV": -0.1}, "Al 3p": {"electrons_per_atom": 0.5, "centre_eV": -4.74, "lower_mark_eV": -5.5, "upper_mark_eV": -2.9}, "F 2p": {"electrons_per_atom": 5.7, "centre_eV": -3.43, "lower_mark_eV": -5.4, "upper_mark_eV": -1.8}}, "shares_within_0.3_eV_of_the_valence_band_top_percent": {"Pd 4d": 73, "F 2p": 25, "the rest": 2}, "shares_within_0.3_eV_of_the_conduction_band_bottom_percent": {"Pd 4d": 78, "F 2p": 18, "the rest": 4}, "shares_of_the_highest_filled_state_percent": {"Pd 4d": 61, "F 2p": 36, "the rest": 3}, "shares_of_the_lowest_empty_state_percent": {"Pd 4d": 79, "F 2p": 17, "the rest": 4}}, "ground_state": {"method": "r²SCAN", "program": "our DFT code", "energy_above_hull_meV_per_atom": 0, "magnetic_order": "antiferromagnetic"}, "notes_on_the_results": {"notes": ["The remaining notes are on the crystal's structure and ground state.", "Without a U, the gap in r²SCAN of a compound with moments on an open d shell can be several times too narrow."]}, "run_times": {"this_property": ["Our DFT code, r²SCAN single point with density of states (18 atoms, 108 k-points, 1,014-point k-mesh for the density of states, spin-polarised): 36 s on 16 vCPUs (AMD EPYC)."]}}